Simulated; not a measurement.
{"formula": "LiIn2S3I", "space_group": "Cm", "property": "band gap", "method": {"name": "HSE06, without phonons or spin–orbit coupling, but for the values that name the coupling", "program": "dft", "known_error": "In our tests on 150 semiconductors to which it gave 1 to 4 eV, HSE06 missed the measured gap by 0.3 eV on average, and was up to about 1 eV too narrow in ionic ones."}, "notes": ["The change that spin–orbit coupling makes to the gap is from HSE06 made self-consistent with it.", "In our tests on 16 gaps under 4 eV, HSE06 with the coupling was 0.2 eV narrower than measured on average, and it can be 1 eV narrower in an ionic crystal.", "Coordinates of k are in the reciprocal axes of the conventional cell."], "structure": {"cell": {"a": 13.418, "b": 3.979, "c": 7.119, "beta": 99.52}, "sites": [["Li", "2a", 0, 0, 0], ["In", "2a", 0.2673, 0, 0.7323], ["In", "2a", 0.5106, 0, 0.4942], ["S", "2a", 0.4524, 0, 0.8083], ["S", "2a", 0.7025, 0, 0.5371], ["S", "2a", 0.9495, 0, 0.3118], ["I", "2a", 0.2068, 0, 0.0783]], "relaxed_in": "r²SCAN+rVV10", "starting_structure": "a calculated one, made by putting other elements into a structure from the Materials Project or the Crystallography Open Database and relaxing it with the learned potential PET-OMat"}, "values": {"band_gap_eV": 2.28, "gap_type": "direct", "valence_top_at": "Γ", "conduction_bottom_at": "Γ", "least_direct_gap_eV": 2.28, "band_gap_with_spin_orbit_eV": 2.17, "least_direct_gap_with_spin_orbit_eV": 2.17}, "ground_state": {"method": "r²SCAN+rVV10", "program": "dft", "energy_above_hull_meV_per_atom": 47, "band_gap_eV": 1.7, "band_gap_with_spin_orbit_eV": 1.61, "magnetic_order": "none"}, "notes_on_the_results": {"notes": ["The valence bands are as high at the zone-boundary point k = (1, 0, 0), to within 0.01 eV."]}, "run_times": {"this_property": ["HSE06 single point with band energies, 2 runs (7 atoms): 10 s (25 k-points, bands at 1 k-point) and 21 s (64 k-points, bands at 3 k-points) on 16 vCPUs (Intel Xeon).", "HSE06+SOC single point with band energies (7 atoms, 25 k-points, bands at 1 k-point): 61 s on 16 vCPUs (Intel Xeon).", "Together these used 25 vCPU-minutes."]}}